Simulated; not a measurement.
{"material": "amorphous Al₇₅Sr₂₅ oxide", "nominal_atomic_percent": {"Al": 31.58, "O": 57.89, "Sr": 10.53}, "how_its_cells_were_made": "The learned potential PET-MAD-S 1.6 cooled 6 melts of about 101 atoms (starting temperature 3300 to 3900 K) at 73 to 87 K/ps, with its pressure corrected to DFT's, to 45% of their starting temperature, and then to 300 K in a few ps. VASP, in r²SCAN+rVV10 without spin, then relaxed each glass's atoms and volume at 0 K. Springs kept the hot anions from pairing. So fast a quench leaves more disorder than a real glass has, and the composition may really crystallise or unmix.", "cell": "Number 6 of 6. One cell's values scatter about the glass's.", "atoms_in_the_cell": {"Al": 32, "O": 59, "Sr": 11}, "structure": {"method": "A learned potential's quench, last relaxed in r²SCAN+rVV10 by our DFT code.", "cubic_cell_side_angstrom": 11.142, "positions_angstrom": {"Al": [[8.63, 7.34, 0.83], [6.42, 10.77, 6.81], [10.13, 0.64, 9.74], [3.75, 2.03, 4.46], [3.3, 6.76, 9.72], [8.8, 1.68, 1.28], [7.66, 7.71, 6.92], [7.21, 4.48, 0.49], [4.64, 0.1, 2.06], [5.47, 2.27, 7.02], [4.34, 5.55, 0.85], [2.47, 7.04, 6.88], [7.19, 6.03, 3.19], [3.93, 9.52, 10.42], [1.27, 8.28, 4.34], [7.36, 0.2, 3.79], [7.43, 3.15, 4.79], [0.72, 5.53, 8.56], [2.09, 0.73, 10.16], [0.74, 2.74, 8.93], [3.37, 2.63, 1.62], [6.01, 3.02, 2.48], [6.92, 8.92, 2.5], [8.83, 5.95, 9.38], [2.83, 8.38, 1.48], [1.49, 4.59, 0.19], [0.35, 7.01, 1.96], [1.96, 10.84, 3.53], [9.27, 8.0, 4.26], [2.76, 3.86, 6.74], [0.83, 1.72, 1.19], [5.26, 8.56, 7.8]], "O": [[8.58, 0.56, 2.59], [9.98, 10.26, 8.88], [3.11, 4.28, 0.85], [5.93, 7.33, 6.62], [1.71, 2.84, 2.42], [6.78, 3.35, 6.43], [4.01, 9.89, 1.05], [9.03, 8.16, 6.0], [6.82, 4.38, 3.64], [9.28, 7.32, 10.37], [10.33, 1.97, 8.58], [10.82, 8.97, 4.27], [5.65, 4.5, 1.3], [2.62, 1.41, 0.53], [8.83, 0.76, 10.92], [0.84, 3.16, 10.63], [4.87, 9.85, 6.64], [7.58, 8.75, 0.91], [1.98, 1.58, 8.65], [9.84, 7.55, 2.06], [0.81, 0.33, 2.41], [7.65, 4.77, 9.99], [4.68, 5.94, 10.32], [10.36, 2.38, 1.65], [1.05, 8.39, 1.16], [6.17, 7.43, 3.08], [1.25, 4.02, 7.76], [7.91, 5.83, 1.45], [3.73, 7.39, 8.11], [1.01, 7.08, 7.85], [2.48, 9.14, 3.22], [3.58, 6.8, 1.89], [2.41, 2.91, 5.29], [5.06, 1.71, 1.46], [0.96, 6.73, 3.59], [7.56, 11.12, 5.53], [2.97, 8.09, 10.75], [5.97, 10.39, 2.93], [4.24, 3.43, 7.57], [3.5, 0.58, 3.37], [8.02, 6.32, 7.91], [7.66, 3.02, 1.37], [4.63, 1.37, 5.78], [4.28, 3.21, 3.23], [2.37, 8.29, 5.7], [8.65, 6.36, 4.07], [10.26, 5.07, 8.94], [7.17, 9.3, 7.65], [8.22, 9.29, 3.59], [1.85, 5.71, 9.94], [9.2, 3.15, 4.91], [0.42, 0.47, 10.81], [2.74, 10.39, 9.53], [6.66, 1.89, 3.8], [5.31, 9.12, 9.49], [2.88, 5.52, 6.13], [0.44, 5.42, 1.29], [1.31, 0.02, 5.12], [6.22, 0.96, 7.93]], "Sr": [[10.15, 10.01, 1.96], [2.57, 4.97, 3.57], [9.03, 3.61, 7.38], [0.48, 8.69, 9.83], [0.18, 1.99, 4.21], [2.85, 0.03, 7.0], [4.62, 8.46, 4.64], [5.76, 5.29, 8.12], [9.73, 4.51, 2.73], [9.86, 10.29, 6.38], [7.56, 10.03, 9.92]]}}, "density": {"method": "The volume that VASP's r²SCAN+rVV10 gave after the learned potential's quench.", "known_error": "It was 4% from the measured density (root mean square) in 45 oxide glasses and dense films.", "g_per_cm3": 3.33}, "thermal_conductivity": {"method": "Calculated by the harmonic theory of Allen and Feldman, in r²SCAN+rVV10 without spin, by our plane-wave PAW DFT code. That relaxed the cell's atoms again at its volume, to 0.003 eV/Å, and found its force constants by perturbation theory, at 500 eV and Γ. They were interpolated to 4×4×4 wavevectors, with the long-ranged forces of the Born charges. A mode's diffusivity sums its couplings to the others by the heat flux, and we gave that sum's delta function a Gaussian's standard deviation of 1.3 meV, which is four spacings of the lower half of the modes. The modes have Bose–Einstein statistics, and the structure is frozen at every temperature. Anharmonicity, the long free paths of sound waves, any electrons' heat and a film's interfaces are left out.", "known_error": "It usually reads low, and it failed its check on films. For about 55 bulk oxide glasses at room temperature, it gave a median 0.8 of the measured value, and 0.65 to 1.1 for eight in ten. About a quarter of those were measured as diffusivities, which we multiplied by our own heat capacities. For 19 oxide and nitride films the median was 0.8 too, but that range was 0.5 to 1.6, and it predicted the changes between one laboratory's films no better than assuming none. In–Zn and In–Ga–Zn oxides read 0.45 to 0.75, and no oxide of Hf or Zr could be checked. Other temperatures are nearly unchecked, and the cold values can be much lower still, as Si₃N₄'s was at 100 K.", "at_300_k_w_per_m_k": 0.905, "along_x_y_and_z_at_300_k_w_per_m_k": [0.895, 1.02, 0.805], "by_temperature_w_per_m_k": {"100 K": 0.405, "150 K": 0.592, "200 K": 0.73, "250 K": 0.831, "300 K": 0.905, "400 K": 1.0, "500 K": 1.06, "600 K": 1.09}}, "dielectric_response": {"method": "Perturbation theory in r²SCAN+rVV10 by our DFT code, on a shifted 2×2×2 mesh, with the ions' part from the harmonic modes at Γ. One soft mode can dominate that part in a cell.", "known_error": "These weren't themselves checked against measurements. In 356 oxide cells both constants were a median 2% above those of a method in VASP, whose static constant erred by about 25% against measured oxides. That one was 1.6 to 1.8 times too high for five of nine films with much La or Zr, and only 0.4 to 0.6 of the four highest measured constants, those of Nb₂O₅, SrTa₂O₆, LaLuO₃ and a bismuth borate.", "electronic_dielectric_constant": 2.72, "static_dielectric_constant": 8.9, "mean_born_charges_e": {"Al": 2.56, "O": -1.84, "Sr": 2.4}}, "run_times": ["r²SCAN+rVV10 relaxation, perturbation theory with a field and Allen–Feldman sums in our DFT code (102 atoms): 405 s on 16 vCPUs (AMD EPYC)."]}